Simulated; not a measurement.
{"formula": "Ni7Rh2Cu2", "space_group": "P-1", "property": "plasma frequency and Fermi velocity", "method": {"name": "r²SCAN", "program": "The DFT code and BoltzTraP2 26.3.1", "known_error": "In our tests on 28 metals, its plasma frequencies missed the measured ones by 13% in the median and were mostly too high, most of all in the magnets Fe and FeSn, at 1.7 and 2.6 times the measured."}, "notes": ["BoltzTraP2 interpolated the bands from 6902 irreducible k-points. The sums over the Fermi surface are at 300 K, without spin–orbit coupling. The plasma frequency is Drude's, unscreened. All electrons are taken to have one mean free path λ, which isn't calculated. Correlations that make electrons heavier are left out.", "These are the figures of the magnetic order that is given, and can change much with that order.", "The remaining notes are on the crystal's structure and ground state.", "r²SCAN can give a metal moments that are too large, or that the real one lacks, and can choose the wrong order."], "caution": "The crystal's structure or ground state is in some doubt; see the notes after the results.", "values": {"plasma_frequency_eV": 4.27, "rms_fermi_velocity_1e5_m_per_s": 2.88, "resistivity_times_mean_free_path_1e-16_ohm_m2": 11.1, "lowest_plasma_frequency_eV": 3.83, "highest_plasma_frequency_eV": 4.62, "resistivity_times_mean_free_path_along_best_axis_1e-16_ohm_m2": 9.96, "resistivity_times_mean_free_path_along_worst_axis_1e-16_ohm_m2": 13.4, "spin_polarisation_of_current_percent": 64}, "structure": {"cell": {"a": 4.363, "b": 5.643, "c": 5.665, "alpha": 107.58, "beta": 97.09, "gamma": 104.81}, "sites": [["Ni", "1a", 0, 0, 0], ["Ni", "2i", 0.1816, 0.7357, 0.6423], ["Ni", "2i", 0.2736, 0.0853, 0.4563], ["Ni", "2i", 0.4582, 0.8276, 0.0951], ["Rh", "2i", 0.3638, 0.4513, 0.2707], ["Cu", "2i", 0.0849, 0.3564, 0.8133]], "relaxed_in": "r²SCAN", "starting_structure": "a calculated one from the Alexandria database"}, "ground_state": {"method": "r²SCAN", "program": "dft", "energy_above_hull_meV_per_atom": 38, "magnetic_order": "ferromagnetic"}, "notes_on_the_results": {"notes": ["The plasma frequency is 4.62 eV at 19° from [110], 4.32 at 5° from [1−10] and 3.83 at 3° from the normal to the ab plane, with a root mean square of 4.27.", "The resistivity times λ is 9.96 × 10⁻¹⁶ Ω m² at 26° from [110], 10.6 at 13° from [1−10] and 13.4 at 9° from the normal to the ab plane, with a harmonic mean of 11.1.", "The mean plasma frequency is 3.87 eV for the majority spin and 1.81 eV for the minority spin, which add in squares. In these sums the two spins have 0.15 and 0.80 states per eV and atom, with root-mean-square velocities of 6.49 and 1.33 × 10⁵ m/s. With one relaxation time, the current's spin polarisation is 64%, in favour of the majority spin.", "The remaining notes are on the crystal's structure and ground state.", "The ground state leaves out spin–orbit coupling, which is strong on Rh, and can change or remove the moments, and with them the order and any gap."]}, "run_times": {"this_property": ["r²SCAN single point with band energies, 34 runs (11 atoms, 768 k-points, spin-polarised): from 43 s (bands at 337 k-points) to 3.7 min (bands at 336 k-points) on 16 vCPUs, summing to 45 min.", "BoltzTraP2, band interpolation and Boltzmann transport, 3 runs (11 atoms): from 23 s (19 bands, 309 irreducible k-points) to 50 s (20 bands, 2,354 irreducible k-points) on 4 vCPUs (AMD EPYC), summing to 1.7 min.", "BoltzTraP2, band interpolation and Boltzmann transport (11 atoms, 20 bands, 6,902 irreducible k-points): 2.2 min on 32 vCPUs (Intel Xeon).", "Together these used 13 vCPU-hours."]}}